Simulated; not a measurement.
{"title": "On fluorinated α-Al₂O₃(0001), with 15.3 F per nm², SiBr₄ hands one Br to one Al atom, and leaves with one of the surface's halogen atoms", "sort": "barrier of a ligand exchange", "process": "A model of a step in thermal atomic layer etching. Materials and reagents are varied systematically, so this pair needn't be a known or workable etch.", "equation": "F* + SiBr₄ → Br* + SiFBr₃", "notation": "A star marks what is bound to the surface. Each gas is the one written molecule, though some would condense or form dimers, as those of Al and Ga do strongly.", "surface": "fluorinated α-Al₂O₃(0001), with 15.3 F per nm². The reacting atom is one of the top Al atoms, chosen for its bonds to F. It starts with 3 O and 3 F as neighbours, of which no F is terminal. Only paths that hand the ligand to that atom were searched.", "series": [{"series": "On fluorides and fluorinated surfaces, SiBr₄ hands one Br to a metal atom, and leaves with one of the surface's halogen atoms", "what_changes": "the surface", "here": "fluorinated α-Al₂O₃(0001), with 15.3 F per nm²"}, {"series": "On surfaces of Al₂O₃ that end in a halide, SiBr₄ hands one Br to a metal atom, and leaves with one of the surface's halogen atoms", "what_changes": "the face or the site", "here": "fluorinated α-Al₂O₃(0001), with 15.3 F per nm²"}, {"series": "On fluorinated α-Al₂O₃(0001), with 15.3 F per nm², a reagent hands one Br to one Al atom, and leaves with one of the surface's halogen atoms", "what_changes": "the reagent", "here": "SiBr₄"}, {"series": "On fluorinated α-Al₂O₃(0001), with 15.3 F per nm², SiL₄ hands one L to one Al atom, and leaves with one of the surface's halogen atoms", "what_changes": "the ligand L", "here": "Br"}], "method": {"slab": "The slab was cut from the bulk crystal, with 4 Al–O₃–Al layers, of which the lowest is held. Each outer Al and its three O were replaced by three F. Its back has the same ending, which is held too. For this record DFT relaxed all but the 28 held atoms of the slab's 126 (Al₄₂O₄₂F₄₂), in a periodic cell of 12.58 by 12.58 Å at 120° (1.37 nm²) that is 25 Å high.", "dft": "Plane-wave PAW DFT, with a cutoff of 570 eV (around which the plane waves fade out), the Γ point alone, Gaussian smearing of 0.02 eV and a dipole correction. Each gas is one molecule in a box, at the same cutoff. Structures were converged on r²SCAN+rVV10's own forces, to 0.03 eV/Å unless a doubt says otherwise, by our optimiser, in which a learned potential only chooses the next point. Each energy is then a single point with a search for lower electronic states, magnetic ones included. The values in HSE06-D3(BJ), rev-vdW-DF2, RPBE and ωB97M-V are such single points on r²SCAN+rVV10's structures, and not those methods' own minima or saddles. RPBE has no dispersion term, so can put a state that dispersion binds, as it does a large adsorbed molecule, far too high.", "search": "Paths were searched with the potential PET-MAD (PET-MAD-S 1.6, learned from r²SCAN without spin), with D3(BJ) added. From 64 choices of reacting atoms it relaxed 207 poses with the bonds half made, tried to climb from 36 of them to saddles, and drove the bonds from 20 other starts, and found 42 paths, repeats included. The choices were of these sorts: Si goes to a bridging F of the same Al atom; Si goes to a bridging F that isn't bonded to that Al atom. 4 of the lowest paths were then tried in DFT. The record gives one that runs downhill from the gas if there is one, and otherwise the lowest, preferring those without side reactions. Each saddle has a negative curvature in DFT, and was followed down on both sides. A lower path, or another reaction altogether, may exist. Any barrier between the gas and the path's start wasn't searched for in DFT. Where a path's products lie above its saddle, it was ranked mostly by their energy in the potential. The potential also searched for deeper bound states, from about 30 starts in which the ligand had already passed. By the potential, none was deep enough for its rise to the products to exceed the path's largest.", "zero_point_terms": "They are harmonic, from the vibrations of 13 atoms at and around the reacting bonds, with all the others held.", "warnings": "The optimiser's points go through the program's interface for dynamics, which can warn of a trajectory's energy whenever the search jumps to an unrelated structure. A real change of electronic state at a given structure shows against its single point, and is then listed as a doubt."}, "known_errors": ["This sort missed our check against the temperatures at which chlorosilanes begin to exchange Cl for F on fluoride powders, which tests only an order. Over 14 cases, the path's highest point over the free reagent in r²SCAN+rVV10 put 16 of 22 like pairs (73%) in the measured order, where the mark was 75% and chance gives 50%. No other reagent or sort of surface was tested. Si(CH₃)₄, which doesn't react, lay above SiCl₄ on 5 of the 5 fluorides that have both values, where the mark was 5 of 6. No single step's measured barrier was found.", "A search with twice the effort and another seed led DFT to a highest saddle or a product over 0.1 eV lower in 8 of 28 repeated cases (by up to 1.19 eV), and to another sort of outcome in 3. On bare oxides alone, it found a lower one in 4 of 7. A finer k-mesh changed 14 cases' energies by 0.003 eV on average (0.4% of their mean size), and by at most 0.01.", "Molecules and crystals passed our check of the changes between like cases, against measured or tabulated enthalpies, which include the vibrations that these energies lack. r²SCAN+rVV10's mean errors, with their shares of the enthalpies' mean size, were 0.17 eV (5%) for 19 sublimations of halides, 0.10 eV (9%) for 13 gaseous dimers and adducts, 0.31 eV (33%) for 9 gas reactions that each exchange two to four F for Cl (half of it from InF₃ alone) and 0.33 eV (35%) for 4 reactions that form gaseous acetylacetonates. In the first two groups its values mostly lie above the enthalpies. On r²SCAN+rVV10's structures the four shares were 4, 8, 50 and 52% in HSE06-D3(BJ); 11, 10, 39 and 46% in rev-vdW-DF2; 43, 42, 41 and 53% in RPBE; 4, 5, 35 and 24% in ωB97M-V.", "Energies are electronic ones, extrapolated to no smearing, with no zero-point, thermal or entropy terms and no spin–orbit coupling. They hold for this slab and coverage, and the slab's size wasn't varied for this case."], "doubts": ["Its metal atoms are sixfold, under a closed layer of bridging F, so it's probably far less reactive than a rough fluorinated surface.", "Some of these results are doubtful; see the notes after them."], "reacting_bonds": {"site_and_mechanism": "Si goes to a bridging F of the same Al atom", "bonds_to_form": ["Br130–Al104", "Si127–F113"], "bonds_to_break": ["Si127–Br130"], "bonds_free_to_break_or_stay": ["F113–Al104"]}, "outcome": "One saddle was found on the path.", "values": [{"quantity": "barrier", "definition": "The energy of the saddle less that of the adsorbed complex. The path itself starts 2.64 eV above the latter, and no barrier between those two was calculated.", "eV": {"r²SCAN+rVV10": 3.2, "HSE06-D3(BJ)": 3.27, "rev-vdW-DF2": 2.88, "RPBE": 2.5, "ωB97M-V": 3.16}, "agreement": "The slab's 4 methods with dispersion span 0.39 eV, or 12% of r²SCAN+rVV10's value.", "zero_point_term_to_add_eV": {"r²SCAN+rVV10": -0.02}}, {"quantity": "saddle's energy from the gas", "definition": "The energy of the saddle less that of the reactants apart. It's negative where the saddle lies below the gas's level.", "eV": {"r²SCAN+rVV10": 2.84, "HSE06-D3(BJ)": 2.71, "rev-vdW-DF2": 2.57, "RPBE": 2.69, "ωB97M-V": 2.77}, "agreement": "The slab's 4 methods with dispersion agree on the sign, and span 0.27 eV, or 10% of r²SCAN+rVV10's value. RPBE, without dispersion, has the same sign as r²SCAN+rVV10.", "zero_point_term_to_add_eV": {"r²SCAN+rVV10": -0.01}}, {"quantity": "reverse barrier", "definition": "The energy of the saddle less that of the path's end.", "eV": {"r²SCAN+rVV10": 0.92, "HSE06-D3(BJ)": 0.98, "rev-vdW-DF2": 0.85, "RPBE": 0.79, "ωB97M-V": 1.01}, "agreement": "The slab's 4 methods with dispersion span 0.16 eV, or 17% of r²SCAN+rVV10's value.", "zero_point_term_to_add_eV": {"r²SCAN+rVV10": 0.0}}, {"quantity": "largest rise", "definition": "Each method's own largest rise from one state to a later one, between the reactants and the products, among the states that it calculated. In r²SCAN+rVV10 it's from the adsorbed complex to the saddle.", "eV": {"r²SCAN+rVV10": 3.2, "HSE06-D3(BJ)": 3.27, "rev-vdW-DF2": 2.88, "RPBE": 2.69, "ωB97M-V": 3.16}, "agreement": "The slab's 4 methods with dispersion span 0.39 eV, or 12% of r²SCAN+rVV10's value.", "zero_point_term_to_add_eV": {"r²SCAN+rVV10": -0.02}}, {"quantity": "adsorption energy", "definition": "The energy of the adsorbed complex less that of the reactants apart. It's negative where the gas binds, before it reacts. Only places near the reacting sites were searched.", "eV": {"r²SCAN+rVV10": -0.36, "HSE06-D3(BJ)": -0.55, "rev-vdW-DF2": -0.31, "RPBE": 0.19, "ωB97M-V": -0.39}, "agreement": "The slab's 4 methods with dispersion agree on the sign, and span 0.24 eV, or 67% of r²SCAN+rVV10's value. RPBE, without dispersion, has the opposite sign to r²SCAN+rVV10.", "zero_point_term_to_add_eV": {"r²SCAN+rVV10": 0.01}}, {"quantity": "reaction energy", "definition": "The energy of the products apart less that of the reactants apart. It's negative where the step releases energy. The surface after was relaxed from this path's end, and may not be in its lowest form.", "eV": {"r²SCAN+rVV10": 2.34, "HSE06-D3(BJ)": 2.28, "rev-vdW-DF2": 2.04, "RPBE": 1.52, "ωB97M-V": 2.22}, "agreement": "The slab's 4 methods with dispersion agree on the sign, and span 0.30 eV, or 13% of r²SCAN+rVV10's value. RPBE, without dispersion, has the same sign as r²SCAN+rVV10.", "zero_point_term_to_add_eV": {"r²SCAN+rVV10": -0.01}}, {"quantity": "reaction energy before anything leaves", "definition": "The energy of the path's end less that of the reactants apart.", "eV": {"r²SCAN+rVV10": 1.92, "HSE06-D3(BJ)": 1.73, "rev-vdW-DF2": 1.72, "RPBE": 1.9, "ωB97M-V": 1.76}, "agreement": "The slab's 4 methods with dispersion agree on the sign, and span 0.20 eV, or 10% of r²SCAN+rVV10's value. RPBE, without dispersion, has the same sign as r²SCAN+rVV10.", "zero_point_term_to_add_eV": {"r²SCAN+rVV10": -0.01}}, {"quantity": "desorption energy of what leaves", "definition": "The energy of the products apart less that of the path's end. It includes the surface's relaxation afterwards, and no barrier to it was searched for.", "eV": {"r²SCAN+rVV10": 0.41, "HSE06-D3(BJ)": 0.54, "rev-vdW-DF2": 0.32, "RPBE": -0.38, "ωB97M-V": 0.46}, "agreement": "The slab's 4 methods with dispersion agree on the sign, and span 0.22 eV, or 54% of r²SCAN+rVV10's value. RPBE, without dispersion, has the opposite sign to r²SCAN+rVV10.", "zero_point_term_to_add_eV": {"r²SCAN+rVV10": 0.0}}, {"quantity": "reaction energy once the surface has settled", "definition": "The same equation's energy, with the surface after in the lowest form that a separate search found for the ligand on that atom. It was relaxed by DFT, at a cutoff of 570 eV throughout, and no path to it was calculated. This record's doubts don't cover that form.", "eV": {"r²SCAN+rVV10": 0.89, "rev-vdW-DF2": 0.92, "RPBE": 1.16, "HSE06-D3(BJ)": 0.76, "ωB97M-V": 0.8}, "agreement": "The slab's 4 methods with dispersion agree on the sign, and span 0.16 eV, or 18% of r²SCAN+rVV10's value. RPBE, without dispersion, has the same sign as r²SCAN+rVV10."}], "rate_constants": {"about": "log₁₀ of rates in s⁻¹ over one saddle at one site, by harmonic transition-state theory. Each takes its method's energies, and r²SCAN+rVV10's quantum vibrations of the atoms that the zero-point terms cover, with those under 50 cm⁻¹ raised to that. The spread is that of the methods with dispersion. It isn't the whole error, since tunnelling, other paths, anharmonic motion and the other atoms' entropy are left out. None is given where a barrier is too low for the theory, or from a molecule that the method binds by under 3kT. They haven't been checked against measurements, and aren't rates of growth or etching.", "tables": [{"of": "From the gas over the saddle. It's for a free site and an ideal gas at 1 Torr, and holds while adsorbed molecules mostly desorb again. None is given where they would mostly fill the site.", "rates": [{"celsius": 150, "log10_per_second": {"r²SCAN+rVV10": -33.5, "HSE06-D3(BJ)": -32.0, "rev-vdW-DF2": -30.3, "RPBE": -31.7, "ωB97M-V": -32.6}, "spread_in_decades": 3.2}, {"celsius": 250, "log10_per_second": {"r²SCAN+rVV10": -26.8, "HSE06-D3(BJ)": -25.6, "rev-vdW-DF2": -24.2, "RPBE": -25.4, "ωB97M-V": -26.1}, "spread_in_decades": 2.6}, {"celsius": 350, "log10_per_second": {"r²SCAN+rVV10": -22.3, "HSE06-D3(BJ)": -21.3, "rev-vdW-DF2": -20.1, "RPBE": -21.1, "ωB97M-V": -21.7}, "spread_in_decades": 2.2}]}, {"of": "From the adsorbed complex over the saddle. The molecule can desorb instead, so this doesn't rank gases by how readily they react.", "rates": [{"celsius": 150, "log10_per_second": {"r²SCAN+rVV10": -25.1, "HSE06-D3(BJ)": -25.9, "rev-vdW-DF2": -21.3, "RPBE": null, "ωB97M-V": -24.7}, "spread_in_decades": 4.6}, {"celsius": 250, "log10_per_second": {"r²SCAN+rVV10": -17.8, "HSE06-D3(BJ)": -18.5, "rev-vdW-DF2": -14.8, "RPBE": null, "ωB97M-V": -17.5}, "spread_in_decades": 3.7}, {"celsius": 350, "log10_per_second": {"r²SCAN+rVV10": -12.9, "HSE06-D3(BJ)": -13.5, "rev-vdW-DF2": -10.3, "RPBE": null, "ωB97M-V": -12.6}, "spread_in_decades": 3.2}]}, {"of": "Backwards from the path's end over the saddle. The molecule can desorb instead, so this doesn't rank gases by how readily they react.", "rates": [{"celsius": 150, "log10_per_second": {"r²SCAN+rVV10": 0.9, "HSE06-D3(BJ)": 0.1, "rev-vdW-DF2": 1.7, "RPBE": null, "ωB97M-V": -0.2}, "spread_in_decades": 1.9}, {"celsius": 250, "log10_per_second": {"r²SCAN+rVV10": 3.0, "HSE06-D3(BJ)": 2.4, "rev-vdW-DF2": 3.6, "RPBE": null, "ωB97M-V": 2.1}, "spread_in_decades": 1.5}, {"celsius": 350, "log10_per_second": {"r²SCAN+rVV10": 4.4, "HSE06-D3(BJ)": 3.9, "rev-vdW-DF2": 4.9, "RPBE": null, "ωB97M-V": 3.7}, "spread_in_decades": 1.2}]}]}, "states": {"about": "All of these are r²SCAN+rVV10's, unless a key names another method. An atom's number is its place in the cell, and a bonded neighbour is any atom within about 1.3 times the sum of the covalent radii, which at a saddle can be a mere contact. Energies count from the surface before the step, with any arriving gas far away. An imaginary wavenumber is from DFT's curvature along a direction that the optimiser's model gave, so its size is a lower limit. A slab's gap and edges are those of the whole thin slab at its k-points, surface states and underside included, so they aren't the material's own. Where a molecule has no bound empty level, its LUMO is a state of its box. The dipole is the whole cell's, and is positive where its positive end is on top.", "in_order": [{"state": "the surface before the step", "is": "a minimum", "lengths_Å": {"F113–Al104": 1.76}, "bonded_neighbours_Å": {"Al104": "F113 1.76, F116 1.76, F120 1.76, O79 1.92, O74 1.92, O73 1.92", "F113": "Al104 1.76, Al95 1.85"}, "bader_charges_e": {"Al104": 2.62, "F113": -0.89}, "gap_eV": {"r²SCAN+rVV10": 7.71, "HSE06-D3(BJ)": 8.7}, "band_edges_from_the_vacuum_eV": {"r²SCAN+rVV10": {"highest_filled": -9.32, "lowest_empty": -1.61}, "HSE06-D3(BJ)": {"highest_filled": -10.19, "lowest_empty": -1.5}}, "dipole_e_Å": -0.04}, {"state": "the arriving gas", "is": "a molecule of SiBr₄", "lengths_Å": {"Si127–Br130": 2.19}, "bonded_neighbours_Å": {"Si127": "Br130 2.19, Br129 2.19, Br128 2.19, Br131 2.19", "Br130": "Si127 2.19"}, "bader_charges_e": {"Si127": 2.72, "Br130": -0.68}, "homo_lumo_gap_eV": {"r²SCAN+rVV10": 5.37, "HSE06-D3(BJ)": 6.11}}, {"state": "the adsorbed complex", "is": "a minimum off the path, the lowest that was found with the gas whole, which may lie at another site", "energy_eV": -0.36, "lengths_Å": {"Si127–Br130": 2.19, "Br131–F113": 3.33, "Br129–F123": 3.36}, "bonded_neighbours_Å": {"F113": "Al104 1.76, Al95 1.84", "F123": "Al99 1.76, Al98 1.84", "Si127": "Br128 2.19, Br130 2.19, Br131 2.20, Br129 2.20", "Br129": "Si127 2.20", "Br130": "Si127 2.19", "Br131": "Si127 2.20"}, "bader_charges_e": {"F113": -0.89, "F123": -0.89, "Si127": 2.72, "Br129": -0.67, "Br130": -0.68, "Br131": -0.67, "sum over the atoms from the gas": 0.03}, "gap_eV": {"r²SCAN+rVV10": 5.3, "HSE06-D3(BJ)": 6.05}, "dipole_e_Å": -0.05}, {"state": "the path's start", "is": "a minimum", "energy_eV": 2.29, "lengths_Å": {"Br130–Al104": 4.1, "Si127–F113": 3.58, "Si127–Br130": 2.2, "F113–Al104": 1.62}, "other_bonds_since_the_reactants": "Al104–F114 formed, and O73–Al104, O74–Al104, O79–Al104, Al92–F114 and Al95–F113 parted"}, {"state": "the saddle", "is": "a saddle", "energy_eV": 2.84, "lengths_Å": {"Br130–Al104": 2.34, "Si127–F113": 1.81, "Si127–Br130": 2.65, "F113–Al104": 1.83}, "angles_deg": {"Si127–Br130–Al104": 80, "F113–Al104–Br130": 81, "Br130–Si127–F113": 73, "Al104–F113–Si127": 125}, "imaginary_wavenumber_per_cm": 43, "bonded_neighbours_Å": {"Al104": "F116 1.69, F120 1.72, F113 1.83, F114 1.87, Br130 2.34", "F113": "Si127 1.81, Al104 1.83", "Si127": "F113 1.81, Br131 2.19, Br128 2.20, Br129 2.24, Br130 2.65", "Br130": "Al104 2.34, Si127 2.65"}, "bader_charges_e": {"Al104": 2.6, "F113": -0.92, "Si127": 2.72, "Br130": -0.66}, "gap_eV": {"r²SCAN+rVV10": 3.94, "HSE06-D3(BJ)": 4.72}, "dipole_e_Å": 0.68, "other_bonds_since_the_reactants": "Al104–F114 formed, and O73–Al104, O74–Al104, O79–Al104 and Al95–F113 parted"}, {"state": "the path's end", "is": "a minimum", "energy_eV": 1.92, "lengths_Å": {"Br130–Al104": 2.23, "Si127–F113": 1.64, "Si127–Br130": 4.09, "F113–Al104": 2.13}, "bonded_neighbours_Å": {"Al104": "F116 1.70, F120 1.72, F114 1.89, F113 2.13, Br130 2.23", "F113": "Si127 1.64, Al104 2.13", "Si127": "F113 1.64, Br131 2.16, Br128 2.16, Br129 2.17", "Br130": "Al104 2.23"}, "bader_charges_e": {"Al104": 2.58, "F113": -0.91, "Si127": 2.91, "Br130": -0.77}, "gap_eV": {"r²SCAN+rVV10": 5.35, "HSE06-D3(BJ)": 6.13}, "dipole_e_Å": 0.84, "other_bonds_since_the_reactants": "Al104–F114 formed, and O73–Al104, O74–Al104, O79–Al104 and Al95–F113 parted"}, {"state": "the surface after the step", "is": "a minimum", "lengths_Å": {"Br130–Al104": 2.2}, "bonded_neighbours_Å": {"Al104": "F116 1.69, F120 1.71, F114 1.78, Br130 2.20", "Br130": "Al104 2.20"}, "bader_charges_e": {"Al104": 2.57, "Br130": -0.77}, "gap_eV": {"r²SCAN+rVV10": 6.43, "HSE06-D3(BJ)": 7.41}, "band_edges_from_the_vacuum_eV": {"r²SCAN+rVV10": {"highest_filled": -8.16, "lowest_empty": -1.73}, "HSE06-D3(BJ)": {"highest_filled": -9.02, "lowest_empty": -1.62}}, "dipole_e_Å": 0.39, "other_bonds_since_the_reactants": "Al104–F114 formed, and O73–Al104, O74–Al104, O79–Al104 and Al92–F114 parted"}, {"state": "the leaving gas", "is": "a molecule of SiBr₃F", "lengths_Å": {"Si127–F113": 1.58}, "bonded_neighbours_Å": {"F113": "Si127 1.58", "Si127": "F113 1.58, Br128 2.18, Br129 2.18, Br131 2.18"}, "bader_charges_e": {"F113": -0.86, "Si127": 2.94}, "homo_lumo_gap_eV": {"r²SCAN+rVV10": 5.86, "HSE06-D3(BJ)": 6.57}}]}, "structures": {"about": "Positions in Å of the reacting groups and the atoms that hold them, with the vacuum along +z. The minima and saddles are r²SCAN+rVV10's. The slab is periodic in its plane, so two bonded atoms may be printed a cell apart.", "the path's start": "Al104 -1.60 0.28 13.22; F113 -1.65 0.31 14.85; F114 -3.04 1.03 12.51; F116 -1.20 -1.17 12.47; F120 -0.61 1.43 12.43; Si127 -2.25 -2.68 16.72; Br128 -1.88 -1.04 18.13; Br129 -2.67 -4.53 17.83; Br130 -3.98 -2.20 15.45; Br131 -0.49 -2.99 15.45", "the saddle": "Al104 -1.47 0.29 13.28; F113 -0.04 0.08 14.40; F114 -2.93 1.07 12.42; F116 -1.24 -1.16 12.43; F120 -0.59 1.48 12.41; Si127 -0.15 -0.33 16.16; Br128 1.42 1.17 16.53; Br129 -1.07 -0.45 18.20; Br130 -2.62 0.13 15.31; Br131 0.43 -2.41 15.76", "the path's end": "Al104 -1.53 0.28 13.34; F113 0.32 -0.03 14.36; F114 -2.93 1.08 12.36; F116 -1.20 -1.14 12.48; F120 -0.59 1.45 12.49; Si127 1.38 -0.38 15.56; Br128 2.97 1.08 15.39; Br129 0.35 -0.20 17.46; Br130 -2.65 0.23 15.27; Br131 2.03 -2.41 15.17"}, "notes_on_the_results": {"doubts": ["The path's start lies 2.64 eV above the adsorbed complex. No path up to it was converged, so a higher saddle may lie there.", "By the surface after the step, Al104 has lost 3 further bonds and risen 1.8 Å. So this path also pulls that atom from its site, and says little about the step at a more open one.", "This path leaves the surface 1.45 eV above its lowest form, so its reaction energy, and any rise to its products, overstate what the exchange has to cost."]}, "run_times": ["search for a molecule's low forms with the learned potential OrbMol-v2, 2 runs (5 atoms): 10 to 11 s each on 8 vCPUs (AMD EPYC, Intel Xeon).", "search for the step's paths with the learned potential PET-MAD and D3(BJ) (131 atoms): 8,376 s on 16 vCPUs (AMD EPYC).", "r²SCAN+rVV10 relaxation, with the learned potential PET-MAD choosing the steps, 5 runs (126 to 131 atoms): 31 to 110 s each on 16 vCPUs (AMD EPYC, Intel Xeon).", "r²SCAN+rVV10 single point, with a search for lower electronic states, 8 runs (126 to 131 atoms): 44 to 102 s each on 16 vCPUs (AMD EPYC, Intel Xeon, Intel Xeon 6975P-C).", "r²SCAN+rVV10 relaxation of a molecule in the DFT code, with the learned potential PET-MAD choosing the steps, 3 runs (5 atoms): 20 to 62 s each on 8 vCPUs (AMD EPYC, Intel Xeon).", "r²SCAN+rVV10 single point of a molecule in the DFT code, with a search for lower electronic states, 5 runs (5 atoms): 25 to 62 s each on 8 vCPUs (AMD EPYC, Intel Xeon).", "r²SCAN+rVV10 search for saddles and their ends in the DFT code, with the learned potential PET-MAD choosing the steps (131 atoms): 2,824 s on 16 vCPUs (Intel Xeon).", "rev-vdW-DF2 single point of a molecule in the DFT code, with a search for lower electronic states, 4 runs (5 atoms): 20 to 74 s each on 8 vCPUs (AMD EPYC, Intel Xeon).", "RPBE single point of a molecule in the DFT code, with a search for lower electronic states, 4 runs (5 atoms): 10 to 27 s each on 8 vCPUs (AMD EPYC, Intel Xeon).", "HSE06-D3(BJ) single point of a molecule in the DFT code, with a search for lower electronic states, 2 runs (5 atoms): 27 to 81 s each on 8 vCPUs (Intel Xeon).", "ωB97M-V single point of a molecule in the DFT code, with a search for lower electronic states, 2 runs (5 atoms): 99 to 184 s each on 8 vCPUs (Intel Xeon).", "rev-vdW-DF2 single point, with a search for lower electronic states, 2 runs (126 atoms): 33 to 83 s each on 16 vCPUs (AMD EPYC, Intel Xeon).", "RPBE single point, with a search for lower electronic states, 2 runs (126 atoms): 27 to 42 s each on 16 vCPUs (AMD EPYC, AMD EPYC 9755).", "HSE06-D3(BJ) single point, with a search for lower electronic states (126 atoms): 12 s on one H200.", "ωB97M-V single point, with a search for lower electronic states (126 atoms): 25 s on one H200.", "rev-vdW-DF2 single points on 4 structures in the DFT code, with a search for lower electronic states (131 atoms): 187 s on 16 vCPUs (Intel Xeon).", "RPBE single points on 4 structures in the DFT code, with a search for lower electronic states (131 atoms): 217 s on 16 vCPUs (Intel Xeon).", "HSE06-D3(BJ) single points on 4 structures in the DFT code, with a search for lower electronic states (131 atoms): 69 s on one H100.", "ωB97M-V single points on 4 structures in the DFT code, with a search for lower electronic states (131 atoms): 103 s on one H100.", "r²SCAN+rVV10 force constants by finite differences in the DFT code, 5 runs (126 to 131 atoms): 340 to 2,832 s each on 16 vCPUs (AMD EPYC, Intel Xeon).", "r²SCAN+rVV10 force constants by finite differences in the DFT code, 2 runs (5 atoms): 205 to 216 s each on 8 vCPUs (Intel Xeon).", "search for bound states with the learned potential PET-MAD and D3(BJ) (131 atoms): 237 s on 16 vCPUs (Intel Xeon).", "search for low forms with the learned potential PET-MAD and D3(BJ) (126 atoms): 1,375 s on 16 vCPUs (AMD EPYC).", "HSE06-D3(BJ) single point, with a search for lower electronic states (126 atoms): 344 s on 16 vCPUs (Intel Xeon).", "ωB97M-V single point, with a search for lower electronic states (126 atoms): 686 s on 16 vCPUs (Intel Xeon).", "r²SCAN+rVV10 relaxation of a molecule in the DFT code, with the learned potential OrbMol-v2 choosing the steps, 2 runs (5 atoms): 16 to 17 s each on 16 vCPUs (AMD EPYC).", "HSE06-D3(BJ) single point of a molecule in the DFT code, with a search for lower electronic states, 2 runs (5 atoms): 11 s each on one H200.", "ωB97M-V single point of a molecule in the DFT code, with a search for lower electronic states (5 atoms): 17 s on one H100.", "ωB97M-V single point of a molecule in the DFT code, with a search for lower electronic states (5 atoms): 17 s on one H200."]}